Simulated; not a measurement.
{"formula": "Ti5Pd4Zn", "space_group": "Pmmm", "property": "magnetic ground state among collinear orders", "method": {"name": "r²SCAN", "program": "dft", "known_error": "On metals with no moment on V to Ni or in an f shell in our tests, it told rightly whether a magnet has a net moment or is an antiferromagnet in 4 of 7, gave moments to 7 of 18 that have no magnetic order, and made weak magnets' moments several times too large. Its competing phases and elements may have used any of our builds. Put on one zero, their energies agreed within 0.13 meV per atom in nine of ten, but about one magnetic run in fifty ended in another state."}, "notes": ["The moments are spins alone, and a site's is that within a sphere whose radius is about 0.4 of its atom's shortest bond.", "A label such as Ti1 counts that element's sites, in the structure's order.", "r²SCAN can give a metal moments that are too large, or that the real one lacks, and can choose the wrong order."], "caution": "Some of these results are doubtful; see the notes after them.", "structure": {"cell": {"a": 2.83, "b": 3.859, "c": 14.12}, "sites": [["Ti", "1a", 0, 0, 0], ["Ti", "2q", 0, 0, 0.2003], ["Ti", "2q", 0, 0, 0.4018], ["Pd", "2t", 0.5, 0.5, 0.1003], ["Pd", "2t", 0.5, 0.5, 0.3019], ["Zn", "1h", 0.5, 0.5, 0.5]], "relaxed_in": "r²SCAN", "starting_structure": "a calculated one from the Alexandria database"}, "values": {"magnetic_order": "antiferromagnetic", "kind_of_order_is_decided_in_this_method": true, "net_moment_μB_per_formula_unit": 0.0, "site_moments_μB": {"Ti1": [0.65, -0.65], "Ti2": [0.66, -0.66], "Ti3": [0.7, -0.7]}, "list_of_orders_from_another_structure_or_filling": [{"order": "spins opposed in all of the Ti3–Ti3 pairs at 2.87 Å, all of the Ti1–Ti2 pairs at 2.88 Å and half of the Ti1–Ti1 pairs at 3.29 Å (0.3 to 0.6 μB on Ti)", "energy_meV_per_magnetic_atom": -8.4}, {"order": "spins opposed in all of the Ti3–Ti3 pairs at 2.87 Å, all of the Ti1–Ti2 pairs at 2.88 Å and half of the Ti1–Ti1 pairs at 3.29 Å (0.2 to 0.6 μB on Ti)", "energy_meV_per_magnetic_atom": -8.4}, {"order": "spins opposed in all of the Ti3–Ti3 pairs at 2.87 Å, none of the Ti1–Ti2 pairs at 2.88 Å and half of the Ti1–Ti1 pairs at 3.29 Å (0.5 μB on Ti)", "energy_meV_per_magnetic_atom": -5.3}, {"order": "the ground state's order (spins opposed in none of the Ti3–Ti3 pairs at 2.87 Å, none of the Ti1–Ti2 pairs at 2.88 Å and half of the Ti1–Ti1 pairs at 3.29 Å)", "energy_meV_per_magnetic_atom": -4.4}, {"order": "parallel spins (0.5 μB on Ti)", "energy_meV_per_magnetic_atom": 0}]}, "ground_state": {"method": "r²SCAN", "program": "dft", "energy_above_hull_meV_per_atom": 41}, "notes_on_the_results": {"notes": ["By their coarse meshes of k-points, the list's energies can be several meV off.", "The runs in the list of orders had another structure, spin state or filling of the orbitals than the ground state, so their energies don't measure the coupling of its spins.", "The crystal's relaxation began in space group P4/mmm with 10 atoms in the primitive cell, and didn't keep that symmetry.", "Spins are parallel out to 2.85 Å, and opposed in all of the Ti1–Ti1 pairs at 3.86 Å and in all of the Ti2–Ti2 pairs at 3.86 Å. The spins form alternating (010) layers, 3.9 Å apart. In the usual tetragonal axes of the undistorted crystal, they are (100) layers.", "This is the lowest state found from 30 collinear starts. The list's distances and energies, per Ti, are from rougher runs with fewer k-points, on the structure to which parallel spins first relaxed. With the two compared states relaxed and with the full k-points, this state lies 8.3 meV per Ti below parallel spins. The order that is lowest in the list was relaxed too, and ended clearly higher. The list leaves out further states, from −4.2 up.", "Parallel spins gain 102 meV per Ti by a distortion that changes the crystal's symmetry, to which an opposed order led, and the comparison allows for that."]}}